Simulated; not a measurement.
{"formula": "Mg2TeS", "space_group": "P3m1", "property": "self-trapping of a carrier as a small polaron", "of": {"carrier": "hole"}, "method": {"name": "r²SCAN+rVV10 supercell at one k-point, searched from several distortions in PBEsol, with the carrier's self-interaction avoided by taking its energy from an orbital of the distorted, neutral cell and its forces from a run with a twentieth of it, and corrected for the cell's size", "program": "VASP 6.6.1, with our DFT code for the permittivities, and pydefect 0.10.1 for the correction", "known_error": "In 34 cases in oxides and halides, of which only three were free holes, it agreed with measurement on whether a carrier traps itself."}, "notes": ["A starting distortion around a single atom was calculated for Te and S, and for no other element.", "The values leave out spin–orbit coupling.", "The remaining notes are on the crystal's structure and ground state.", "The gap in r²SCAN+rVV10 is typically 20 to 30% too narrow, by our tests.", "With spin–orbit coupling a gap in r²SCAN+rVV10 is usually too narrow, so it needn't be nearer the real one than the gap without."], "caution": "The crystal's structure or ground state is in some doubt; see the notes after the results.", "structure": {"cell": {"a": 4.275, "c": 6.96}, "sites": [["Mg", "1a", 0, 0, 0], ["Mg", "1b", "1/3", "2/3", 0.4371], ["Te", "1a", 0, 0, 0.5984], ["S", "1b", "1/3", "2/3", 0.0867]], "relaxed_in": "r²SCAN+rVV10", "starting_structure": "a calculated one from the Open Quantum Materials Database"}, "values": {"trapping_energy_eV": 0.0}, "ground_state": {"method": "r²SCAN+rVV10", "program": "our DFT code", "energy_above_hull_meV_per_atom": 91, "magnetic_order": "none"}, "notes_on_the_results": {"notes": ["The supercell has 48 atoms, and its images lie 11.0 Å apart. In that cell, at one mean-value k-point, away from Γ, VASP relaxed three starting distortions with PBEsol, and then with r²SCAN+rVV10 the lowest that stayed localised and the likeliest that didn't. In r²SCAN+rVV10, at that k-point, the undistorted cell's highest filled orbital is 93% on Te, counting only what lies within spheres about the atoms.", "No self-trapped hole was found. Held on a pair of Te that were 4.28 Å apart, it costs 0.11 eV more than a free hole at the valence-band top, and is on the verge of spreading out. So the trapping energy is given as 0. A large polaron, wider than the cell, isn't ruled out.", "The remaining notes are on the crystal's structure and ground state.", "Another structure of this formula, one from Alexandria in space group I-42d, lies 35 meV per atom below the crystal."]}, "run_times": {"this_property": ["Our DFT code, r²SCAN single point, 2 runs (4 atoms): 9 s (108 k-points) and 10 s (450 k-points) on 4 vCPUs (AMD EPYC).", "Our DFT code, r²SCAN single point with band energies, 2 runs (4 atoms, 108 k-points): 6 s (bands at 3 k-points) and 11 s (bands at 69 k-points) on 4 vCPUs (AMD EPYC).", "Our DFT code, r²SCAN DFPT Γ-point phonons, permittivity and Born charges with their ground state (4 atoms, 196 k-points, further k-points of its own for the field's response): 49 s on 4 vCPUs (Intel Xeon).", "pydefect, finite-size charge corrections, 2 runs: 3 to 4 s each on 4 vCPUs (AMD EPYC)."]}}